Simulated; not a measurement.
{"formula": "BaLu2CoO5", "space_group": "Pnma", "property": "band gap", "method": {"name": "HSE06, without phonons or spin–orbit coupling", "program": "dft", "known_error": "In our tests on 44 magnetic insulators of 3d metals, HSE06 missed the measured gap, mostly an edge of absorption, by 0.7 eV on average, and was usually too wide."}, "notes": ["Whether the gap is direct is judged in the zone of the magnetic cell, which is twice as large as the crystal's primitive cell and folds its bands.", "Excitations within a partly filled d shell can absorb light far below this gap.", "The remaining notes are on the crystal's structure and ground state.", "r²SCAN+U can choose the wrong magnetic order, or give one to a crystal that really has none."], "caution": "The crystal's structure or ground state is in some doubt; see the notes after the results.", "values": {"band_gap_eV": 3.92, "gap_type": "direct", "least_direct_gap_eV": 3.92, "sizes_of_the_largest_moments_within_atomic_spheres_μB": {"Co": 2.51}}, "structure": {"cell": {"a": 12.117, "b": 5.647, "c": 6.972}, "sites": [["Ba", "4c", 0.0999, 0.25, 0.0801], ["Lu", "4c", 0.2081, 0.25, 0.6217], ["Lu", "4c", 0.4257, 0.25, 0.9021], ["Co", "4c", 0.347, 0.25, 0.3073], ["O", "4c", 0.3968, 0.25, 0.5801], ["O", "8d", 0.0654, 0.5013, 0.6652], ["O", "8d", 0.2248, 0.5005, 0.3643]], "relaxed_in": "r²SCAN+U (U = 2.3 eV on Co)", "starting_structure": "a calculated one from the Materials Project"}, "ground_state": {"method": "r²SCAN+U", "program": "dft", "energy_above_hull_meV_per_atom": 1, "band_gap_eV": 2.91, "magnetic_order": "antiferromagnetic"}, "notes_on_the_results": {"notes": ["The remaining notes are on the crystal's structure and ground state.", "Learned potentials relaxed some other structures of this formula and put them higher, and DFT didn't calculate them, so one may still be lower."]}, "run_times": {"this_property": ["HSE06 single point with band energies (72 atoms, 4 k-points, bands at 1 k-point, spin-polarised): 1.7 min on 32 vCPUs (AMD EPYC)."]}}